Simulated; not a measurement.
{"series": "Capture at the levels of La_Al–H_i in α-Al₂O₃", "what_changes": "the charge", "about": "These values are gathered from the members' own records, and the series may have further members that aren't given here. A pair of members is compared in the methods that have both. The methods disagree on it if two put it in opposite orders, each by more than any stated margin, and it's otherwise too close to tell if one is within that margin. Signs are counted likewise. A percentage is null where the mean size is within the margin. Agreement between methods doesn't show that they're right.", "quantities": [{"quantity": "the level above the valence band, in eV", "methods_and_checks": ["DFT, in supercells of 120 to 224 sites, with the screened hybrid HSE06, r²SCAN with 1/ε∞ of exact exchange (DD-r²SCAN), the middle-range hybrid HISS and plain r²SCAN. Each has its own band edges and its own curves, along the line between the two charges' minima. A small v is a vacancy. HSE06's levels passed their lab check, missing 55 measured ones, mostly in Si, Ge and GaN, by 0.13 eV on average (10% of the gap), while HISS's and r²SCAN's failed it. HSE06's differences within a host missed by 0.14 eV, nearly their own mean size, its only three in oxides were about 0.4 eV too shallow, and no gate oxide or silicon nitride was checked."], "members": [{"member": "(+3/+2)", "note": "Its own record has further notes. It's outside the gap in r²SCAN. The search for starts, in HSE06 or r²SCAN, met a state well under its own lowest La_Al–H_i(+3), at this charge or another, in which the host had rearranged further or another defect had formed. That state wasn't taken as a start. The search for starts, in HSE06 or r²SCAN, met a state well under its own lowest La_Al–H_i(+2), at this charge or another, in which the host had rearranged further or another defect had formed. That state wasn't taken as a start.", "HSE06": 0.06, "DD-r²SCAN": 1.08, "HISS": 0.53, "r²SCAN": -0.51}, {"member": "(+2/+1)", "note": "Its own record has further notes. It's outside the gap in r²SCAN. The search for starts, in HSE06 or r²SCAN, met a state well under its own lowest La_Al–H_i(+2), at this charge or another, in which the host had rearranged further or another defect had formed. That state wasn't taken as a start.", "HSE06": 0.45, "DD-r²SCAN": 1.42, "HISS": 0.88, "r²SCAN": -0.12}, {"member": "(0/-1)", "note": "0 is never the stable charge.", "HSE06": 4.78, "DD-r²SCAN": 5.92, "HISS": 5.43, "r²SCAN": 4.04}], "agreement": {"margin": 0.03, "all methods": {"on_each_pair's_order": {"disagree": 0}}, "DD-r²SCAN against HSE06": {"on_each_member's_sign": {"disagree": 0}, "on_each_pair's_order": {"disagree": 0}, "mean_difference": 1.04, "mean_absolute_difference_as_percent_of_the_mean_size": 59.2, "mean_absolute_difference_in_changes_between_members_as_percent_of_their_mean_size": 3.6}, "HISS against HSE06": {"on_each_member's_sign": {"disagree": 0}, "on_each_pair's_order": {"disagree": 0}, "mean_difference": 0.517, "mean_absolute_difference_as_percent_of_the_mean_size": 29.3, "mean_absolute_difference_in_changes_between_members_as_percent_of_their_mean_size": 4.7}, "r²SCAN against HSE06": {"on_each_pair's_order": {"disagree": 0}, "mean_difference": -0.627, "mean_absolute_difference_as_percent_of_the_mean_size": 35.5, "mean_absolute_difference_in_changes_between_members_as_percent_of_their_mean_size": 3.6}}}, {"quantity": "the mean of the two charges' relaxation energies, in eV", "methods_and_checks": ["DFT, in supercells of 120 to 224 sites, with the screened hybrid HSE06, r²SCAN with 1/ε∞ of exact exchange (DD-r²SCAN), the middle-range hybrid HISS and plain r²SCAN. Each has its own band edges and its own curves, along the line between the two charges' minima. A small v is a vacancy. These missed their lab check: 20 in HSE06, mostly in GaN, were too large by 0.17 eV on average (53% of their mean), as an offset and not a factor, though changes within a host were good to 28%."], "members": [{"member": "(+3/+2)", "note": "Its own record has further notes. HSE06's and r²SCAN's rest on an extended curve.", "HSE06": 1.31, "DD-r²SCAN": 1.68, "HISS": 1.65, "r²SCAN": 0.57}, {"member": "(+2/+1)", "note": "Its own record has further notes. r²SCAN's rests on an extended curve.", "HSE06": 1.37, "DD-r²SCAN": 1.7, "HISS": 1.68, "r²SCAN": 0.85}, {"member": "(0/-1)", "note": "0 is never the stable charge.", "HSE06": 2.44, "DD-r²SCAN": 2.66, "HISS": 2.68, "r²SCAN": 2.36}], "agreement": {"margin": 0.03, "all methods": {"on_each_member's_sign": {"disagree": 0}, "on_each_pair's_order": {"disagree": 0}}, "DD-r²SCAN against HSE06": {"on_each_member's_sign": {"disagree": 0}, "on_each_pair's_order": {"disagree": 0}, "mean_difference": 0.307, "mean_absolute_difference_as_percent_of_the_mean_size": 18.0, "mean_absolute_difference_in_changes_between_members_as_percent_of_their_mean_size": 13.3}, "HISS against HSE06": {"on_each_member's_sign": {"disagree": 0}, "on_each_pair's_order": {"disagree": 0}, "mean_difference": 0.297, "mean_absolute_difference_as_percent_of_the_mean_size": 17.4, "mean_absolute_difference_in_changes_between_members_as_percent_of_their_mean_size": 8.8}, "r²SCAN against HSE06": {"on_each_member's_sign": {"disagree": 0}, "on_each_pair's_order": {"disagree": 0}, "mean_difference": -0.447, "mean_absolute_difference_as_percent_of_the_mean_size": 26.2, "mean_absolute_difference_in_changes_between_members_as_percent_of_their_mean_size": 58.4}}}, {"quantity": "the classical barrier to capturing a hole, in eV, where the level is in the gap and the curves give one under 2.5", "methods_and_checks": ["DFT, in supercells of 120 to 224 sites, with the screened hybrid HSE06, r²SCAN with 1/ε∞ of exact exchange (DD-r²SCAN), the middle-range hybrid HISS and plain r²SCAN. Each has its own band edges and its own curves, along the line between the two charges' minima. A small v is a vacancy. These missed their lab check: half of 16 in HSE06 were 0.12 to 2.3 eV where the measured activation energy is under 0.09, so a high one doesn't show that the real capture is slow."], "members": [{"member": "(+3/+2)", "note": "Its own record has further notes. DD-r²SCAN's rests on an extended curve.", "DD-r²SCAN": 0.05}, {"member": "(+2/+1)", "note": "Its own record has further notes. DD-r²SCAN's and HISS's rest on an extended curve.", "DD-r²SCAN": 0.0, "HISS": 0.09}, {"member": "(0/-1)", "note": "0 is never the stable charge. DD-r²SCAN's, HISS's and r²SCAN's rest on an extended curve."}]}]}